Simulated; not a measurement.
{"formula": "Ba3SnO", "space_group": "Pm-3m", "property": "dilute substitutional solute", "of": {"solute": "S"}, "method": {"name": "r²SCAN+rVV10 supercell, relaxed in a fixed cell and corrected for its strain", "program": "dft", "known_error": "In pure non-magnetic metals, plain r²SCAN missed 22 measured heats of solution by 0.13 eV on average and up to 0.5, 32 changes of volume by 0.6 Å³ and up to 3.8, with transition metals' the worst, and 18 bindings with a vacancy by 0.07 eV and up to 0.2, and all three heats at saturation were 0.3 to 0.7 eV too high; no compound was checked."}, "notes": ["One atom of S took the place of one of O or Sn or Ba in a supercell of 50 atoms that repeats every 12.2 Å, and the atoms were relaxed in the fixed cell. Each of three unlike sites was calculated.", "Only the kinds of vacancy beside the solute were calculated, and the host's commonest may be another.", "The values leave out spin–orbit coupling."], "caution": "Some of these results are doubtful; see the notes after them.", "structure": {"cell": {"a": 5.436}, "sites": [["Ba", "3c", 0, 0.5, 0.5], ["Sn", "1a", 0, 0, 0], ["O", "1b", 0.5, 0.5, 0.5]], "relaxed_in": "r²SCAN+rVV10", "starting_structure": "a measured one from the Crystallography Open Database"}, "values": {"replaces": "O", "heat_of_solution_from_its_element_eV": -3.78, "chemical_potential_of_the_replaced_atom_for_that_heat_from_its_element_eV": -6.01, "heat_of_solution_at_saturation_eV": 1.12, "change_of_volume_Å3_per_solute_atom": 43.4, "strongest_binding_with_a_neighbouring_vacancy_eV": 0.02, "that_vacancy_is_of": "Ba"}, "ground_state": {"method": "r²SCAN+rVV10", "program": "dft", "energy_above_hull_meV_per_atom": 0, "magnetic_order": "none"}, "notes_on_the_results": {"notes": ["Its heat of solution on O is −3.78 eV, counted from orthorhombic S₈ (space group Fddd), so dissolving it gives off heat. That is for the growth of the host that favours the solute most, with a chemical potential, counted from the element at 0 K, of −6.01 eV for O, in equilibrium with elemental Ba and solid Ba₂Sn from the Materials Project. The heat would be −3.26 eV on Sn and −0.65 eV on Ba, in the growth that favours each. So those differences needn't be site preferences. The S prefers the site of O to that of Sn by 0.86 eV where the host is grown poorest in O, the site of O to that of Sn by 0.17 eV where it is poorest in Sn, and the site of O to that of Sn by 1.14 eV where it is poorest in Ba. At saturation the heat on O is 1.12 eV, with chemical potentials, counted from the elements at 0 K, of −4.90 eV for S and −6.01 eV for O, in equilibrium with solid Ba₂Sn from the Materials Project and solid BaS from the Materials Project. The higher the heat at saturation, the less dissolves.", "With the S on O, relaxing moves the nearest atoms: 6 Ba by 0.21 Å outwards. The S stays on the site, and as nearest neighbours has 6 Ba at 2.93 Å. By the cell's stress and the host's bulk modulus, each atom of S would swell the crystal by 43.4 Å³, or 135% of a mean atom's volume. For the fixed cell's strain, 0.10 eV has been taken off its energy there. For a large misfit, larger cells changed the heats by up to 0.2 eV in our three tests, and may change them by more. This state has no moments, and no run started with one on the solute.", "On Sn the S would change the volume by −19.4 Å³, and has 12 Ba at 3.87 Å. On Ba it would change the volume by −2.9 Å³, and has 7 Ba at 3.05 to 3.54 Å and 2 O at 3.12 to 3.25 Å.", "Its binding energy with a vacancy of Ba at 2.72 Å is 0.02 eV, which is too little to tell from none. There the S, which is on O, moves 0.18 Å towards the empty site. That is counted from the solute and the vacancy in cells of their own, with every cell corrected for its strain.", "No site between the atoms was calculated. Each cell was relaxed again after the S, or a lone vacancy's neighbour, had been pushed 0.3 Å off its place, so that no symmetry could hold it. That lowered the cell's energy by 0.06 eV for the lone S on Ba, and the results above are for that form. A lower form may still have been missed. Zero-point motion and the entropy of vibrations are left out.", "The remaining notes are on the crystal's structure and ground state.", "The ground state's bands, in r²SCAN+rVV10, touch or overlap only slightly, and that functional can close a real gap."]}, "run_times": {"this_property": ["Choice of a supercell: 3 s on 16 vCPUs (AMD EPYC).", "r²SCAN+rVV10 single point (5 atoms, 1,000 k-points): 81 s on 4 vCPUs (Intel Xeon 6975P-C).", "r²SCAN+rVV10 single point, 8 runs: from 21 s (5 atoms, 1,000 k-points) to 4.1 min (50 atoms, 100 k-points) on 16 vCPUs (AMD EPYC), summing to 17 min.", "r²SCAN+rVV10 relaxation in a fixed cell, 15 runs (18 k-points): from 37 s (50 atoms, 4 steps) to 95 s (49 atoms, 6 steps) on 16 vCPUs (AMD EPYC), summing to 18 min.", "r²SCAN+rVV10 relaxation in a fixed cell (49 atoms, 18 k-points, 6 steps): 54 s on 16 vCPUs (AMD EPYC).", "Together these used 9.8 vCPU-hours.", "Its runs, timed or not, include those on the perfect crystal, but not any shared ones behind its elements' energies and its competing phases."]}}